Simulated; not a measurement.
{"material": "amorphous Zn₇₃In₁₃Hf₉Sn₅ oxide", "family": "amorphous oxide semiconductors", "design": {"base": "Zn", "second": "Sn", "second_percent": 5, "third": "In", "third_percent": 13, "fourth": "Hf", "fourth_percent": 9}, "nominal_atomic_percent": {"Hf": 4.08, "In": 5.9, "O": 54.65, "Sn": 2.27, "Zn": 33.11}, "method": "One cell of this glass, which learned potentials quenched from the melt and DFT then relaxed. One cell's values scatter about the glass's. Springs kept the hot anions from pairing. So fast a quench leaves more disorder than a real glass has, and the composition may really crystallise or unmix. VASP then calculated the cells in r²SCAN+rVV10 at one k-point, without spin. A cell counts as relaxed if no force is over 0.15 eV/Å. A learned potential proposes how the ions follow a strain or a field, and directions in which it slides are pinned. That can leave one cell's modulus a fifth too high. The moduli are Voigt's averages, an upper bound. Neighbours are counted within 1.32 times the cation's usual distance to its three nearest anions, and their means are over the cations. The mean bond length averages each kind of bond's median. The formation energy is from the elements' crystals and molecules, whose runs had their own cutoff and k-meshes, with no correction. The electrons' responses are plain r²SCAN's. The spectrum is of independent electrons on a finer mesh, with the empty bands raised by HSE06's shift. Tauc's line is fitted where α is 30,000 to 200,000 per cm, and no gap is given where it ends well below the cells' lowest transitions. The index is at 633 nm, from ε∞ in a finite field, with that spectrum's dispersion.", "check_against_measurements": {"summary": "Against measurements on dense films and bulk glasses of oxides and oxynitrides, this method's mean error, and its root-mean-square error in a change, were: density 1% low and 5% (45 cases); Young's modulus 18% low and 21% (29 cases); index 1% high and 3% (34 cases); dielectric constant κ 3% low and 37% (76 cases); Tauc gap 13% low and 23% (31 cases, and 1 with no value). Over amorphous materials of all sorts, they were 1% high and 2% for 50 bond lengths, and 1% high and 13% for 53 coordination numbers. No formation energy or thermal conductivity was compared.", "properties": {"density": {"bar": "met", "least_change_taken_as_resolved": "12%"}, "Young's modulus": {"bar": "missed, with an error in a change of 21% (23% among films), against a bar of 11% and 64% for predicting no change", "least_change_taken_as_resolved": "26%"}, "refractive index": {"bar": "missed, with an error in a change of 4.1% among films, against a bar of 3.5% and 19% for predicting no change", "least_change_taken_as_resolved": "7%"}, "dielectric constant κ": {"bar": "missed, with an error in a change of 37% (45% among films), against a bar of 15% and 90% for predicting no change", "least_change_taken_as_resolved": "57%"}, "mean bond length": {"bar": "missed, with an error in a change of 2.7% among films, against a bar of 2% and 22% for predicting no change", "least_change_taken_as_resolved": "4%"}, "mean coordination number": {"bar": "missed, with an error in a change of 13% (15% among films), against a bar of 10% and 69% for predicting no change", "least_change_taken_as_resolved": "17%"}}}, "atoms_in_the_cell": {"Hf": 4, "In": 6, "O": 54, "Sn": 2, "Zn": 33}, "density_g_per_cm3": 6.536, "youngs_modulus_gpa": 104.042, "mean_coordination": 4.778, "mean_bond_length_angstrom": 2.039, "formation_energy_ev_per_atom": -1.856, "bulk_modulus_gpa": 112.857, "shear_modulus_gpa": 38.638, "failures": [], "structure_from_the_learned_potential": {"cubic_cell_side_angstrom": 10.594, "positions_angstrom": {"Hf": [[6.985, 1.927, 2.428], [10.355, 0.29, 6.798], [0.425, 1.256, 1.818], [10.409, 5.648, 7.973]], "In": [[2.074, 0.613, 4.568], [5.954, 4.816, 1.565], [5.395, 7.496, 0.259], [7.29, 2.069, 7.491], [2.976, 4.703, 9.954], [0.705, 7.476, 0.125]], "O": [[3.063, 4.655, 2.7], [6.103, 0.457, 6.942], [8.883, 10.361, 5.36], [1.773, 0.302, 0.631], [5.161, 6.589, 2.388], [0.916, 6.857, 6.884], [10.059, 5.983, 1.319], [7.202, 8.187, 6.896], [6.916, 3.236, 9.159], [0.381, 4.856, 4.511], [7.145, 0.944, 0.465], [9.436, 8.613, 0.528], [5.924, 5.711, 5.289], [4.694, 9.264, 1.179], [9.888, 1.15, 0.055], [9.252, 2.136, 7.033], [1.104, 1.061, 8.247], [5.614, 3.482, 3.244], [3.824, 3.694, 8.345], [5.115, 1.133, 1.98], [1.249, 9.76, 6.012], [0.899, 3.951, 7.332], [4.287, 0.905, 9.29], [3.333, 4.64, 5.826], [2.557, 7.259, 4.323], [9.772, 7.803, 3.55], [5.692, 8.705, 4.586], [0.599, 10.264, 3.146], [7.65, 3.536, 1.326], [9.32, 9.998, 8.248], [5.986, 6.002, 8.2], [3.636, 6.483, 0.106], [0.386, 1.752, 5.217], [8.89, 6.695, 8.757], [6.469, 0.725, 4.132], [1.074, 5.721, 9.626], [7.148, 6.28, 0.482], [6.265, 8.847, 9.495], [3.494, 9.925, 3.613], [3.436, 1.429, 6.045], [3.853, 8.808, 7.09], [4.555, 3.631, 0.525], [9.454, 4.017, 9.41], [8.986, 5.299, 6.298], [7.393, 8.949, 2.377], [1.638, 3.085, 10.318], [8.23, 3.067, 3.961], [1.302, 8.78, 9.255], [6.042, 3.203, 6.271], [8.906, 0.877, 2.551], [1.871, 7.935, 1.767], [10.533, 3.269, 1.992], [7.927, 5.919, 3.243], [2.149, 2.01, 2.895]], "Sn": [[5.464, 9.913, 2.966], [8.57, 7.255, 1.781]], "Zn": [[4.949, 4.765, 7.071], [10.252, 3.543, 5.835], [9.032, 4.329, 2.58], [0.227, 10.315, 9.599], [9.156, 1.513, 4.491], [2.64, 3.089, 6.855], [5.266, 1.636, 5.391], [7.584, 5.262, 9.342], [7.048, 9.746, 5.794], [3.763, 8.492, 5.131], [6.307, 7.008, 3.913], [8.512, 10.264, 0.78], [9.165, 9.652, 3.556], [1.09, 8.302, 3.563], [7.364, 6.291, 6.73], [1.865, 5.867, 5.498], [1.842, 8.493, 7.445], [1.395, 3.888, 3.202], [5.57, 10.537, 10.426], [5.098, 2.702, 9.487], [2.785, 9.641, 1.621], [3.822, 2.669, 2.116], [8.376, 2.496, 10.343], [6.98, 4.157, 4.841], [2.468, 1.385, 9.76], [0.195, 2.708, 8.74], [3.149, 6.544, 2.226], [5.466, 7.966, 7.837], [4.197, 0.129, 7.479], [4.317, 4.757, 4.208], [9.546, 6.226, 4.644], [0.109, 4.379, 0.323], [8.17, 8.518, 8.63]]}}, "structure_relaxed_by_dft": {"cubic_cell_side_angstrom": 10.58, "positions_angstrom": {"Hf": [[6.986, 1.93, 2.424], [10.351, 0.28, 6.789], [0.414, 1.27, 1.804], [10.399, 5.628, 7.968]], "In": [[2.067, 0.613, 4.553], [5.936, 4.817, 1.571], [5.386, 7.495, 0.256], [7.283, 2.056, 7.471], [2.971, 4.692, 9.951], [0.706, 7.462, 0.12]], "O": [[3.063, 4.647, 2.679], [6.089, 0.449, 6.935], [8.873, 10.346, 5.361], [1.754, 0.298, 0.623], [5.16, 6.603, 2.383], [0.923, 6.839, 6.875], [10.047, 5.974, 1.329], [7.206, 8.165, 6.877], [6.912, 3.232, 9.133], [0.363, 4.855, 4.497], [7.129, 0.953, 0.466], [9.437, 8.601, 0.528], [5.901, 5.702, 5.307], [4.687, 9.259, 1.17], [9.871, 1.169, 0.038], [9.249, 2.122, 7.041], [1.125, 1.05, 8.221], [5.623, 3.492, 3.253], [3.81, 3.682, 8.333], [5.113, 1.147, 1.99], [1.25, 9.733, 5.983], [0.882, 3.932, 7.334], [4.281, 0.897, 9.27], [3.311, 4.61, 5.814], [2.561, 7.24, 4.297], [9.753, 7.796, 3.555], [5.693, 8.701, 4.571], [0.586, 10.256, 3.134], [7.641, 3.545, 1.334], [9.321, 9.985, 8.25], [5.968, 5.995, 8.211], [3.636, 6.474, 0.096], [0.389, 1.748, 5.218], [8.899, 6.689, 8.773], [6.472, 0.732, 4.122], [1.082, 5.714, 9.613], [7.14, 6.282, 0.489], [6.274, 8.836, 9.481], [3.487, 9.909, 3.607], [3.426, 1.419, 6.028], [3.85, 8.785, 7.078], [4.556, 3.629, 0.516], [9.44, 4.02, 9.392], [8.969, 5.286, 6.301], [7.399, 8.966, 2.348], [1.637, 3.078, 10.315], [8.234, 3.073, 3.97], [1.334, 8.769, 9.252], [6.035, 3.193, 6.262], [8.9, 0.899, 2.542], [1.859, 7.922, 1.763], [10.52, 3.27, 1.988], [7.905, 5.917, 3.25], [2.139, 2.005, 2.888]], "Sn": [[5.453, 9.905, 2.955], [8.555, 7.248, 1.782]], "Zn": [[4.932, 4.756, 7.065], [10.228, 3.539, 5.826], [9.031, 4.334, 2.591], [0.237, 10.291, 9.602], [9.148, 1.513, 4.492], [2.616, 3.065, 6.859], [5.251, 1.639, 5.371], [7.582, 5.255, 9.341], [7.04, 9.733, 5.783], [3.762, 8.479, 5.119], [6.292, 6.993, 3.931], [8.491, 10.244, 0.765], [9.146, 9.648, 3.548], [1.087, 8.308, 3.557], [7.341, 6.266, 6.73], [1.862, 5.857, 5.48], [1.845, 8.477, 7.434], [1.394, 3.89, 3.199], [5.566, 10.521, 10.393], [5.097, 2.694, 9.465], [2.777, 9.623, 1.605], [3.791, 2.654, 2.077], [8.355, 2.506, 10.329], [6.965, 4.154, 4.833], [2.467, 1.38, 9.743], [0.172, 2.673, 8.74], [3.149, 6.553, 2.254], [5.468, 7.962, 7.82], [4.177, 0.127, 7.459], [4.3, 4.707, 4.206], [9.525, 6.228, 4.654], [0.106, 4.372, 0.325], [8.17, 8.502, 8.615]]}}, "run_times": ["melt and quench on the learned potential PET-MAD-S 1.6 (with VASP's single points, to correct its pressure), 6 runs (99 to 102 atoms): 2,003 to 3,907 s each on 16 vCPUs (AMD EPYC, Intel Xeon).", "r²SCAN+rVV10 relaxation in VASP, 6 runs (99 to 102 atoms): 840 to 13,480 s each on 16 vCPUs (AMD EPYC, Intel Xeon).", "r²SCAN response to a field in VASP, 4 runs (99 to 102 atoms): 1,230 to 3,120 s each on 16 vCPUs (AMD EPYC, Intel Xeon).", "r²SCAN+rVV10 force constants in VASP, 4 runs (99 to 102 atoms): 1,623 to 4,447 s each on 16 vCPUs (AMD EPYC, Intel Xeon).", "r²SCAN+rVV10 elastic constants in VASP, 6 runs (99 to 102 atoms): 2,605 to 6,439 s each on 16 vCPUs (AMD EPYC, Intel Xeon).", "HSE06 levels in VASP, 4 runs (99 to 102 atoms): 199 to 454 s each on 16 vCPUs (AMD EPYC, Intel Xeon).", "r²SCAN optical spectrum in VASP, 4 runs (99 to 102 atoms): 2,062 to 2,901 s each on 16 vCPUs (AMD EPYC)."]}